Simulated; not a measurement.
{"formula": "CsGeI3", "space_group": "R3m", "property": "Raman spectrum", "method": {"name": "harmonic modes at Γ, from force constants by displacements in r²SCAN+rVV10, and Born charges and Raman tensors by perturbation theory in r²SCAN, with Placzek's formula for a powder's areas at 532 nm and 300 K, off resonance", "program": "The DFT code, with our own scripts for the modes, their symmetries and their areas", "known_error": "In our tests on 40 insulators, half of 110 measured Raman lines were met within 1.4%, and nine in ten within 7%; the line of largest area was the one that is measured strongest in 8 of 10 crystals (whose spectra we took from memory), and no efficiency was set against a measured one."}, "notes": ["Strongest means of largest area. Widths aren't calculated, and a narrow line may stand taller.", "Only a few kinds of bond are examined in naming a mode's motion, so it may also stretch others.", "Stability away from Γ wasn't calculated.", "The values leave out spin–orbit coupling."], "caution": "Some of these results are doubtful; see the notes after them.", "values": {"lines_allowed_by_symmetry": 7, "strongest_line_cm-1": 111, "strongest_line_percent_of_area": 76, "strongest_line_efficiency_1e-9_per_cm_per_sr": 140000, "total_efficiency_1e-9_per_cm_per_sr": 190000, "lines": [{"frequency_cm-1": 32, "symmetry": "A1", "area_percent_of_strongest": null, "kinetic_energy_and_motion": "Cs 77%, I 18%"}, {"frequency_cm-1": 38, "symmetry": "E", "area_percent_of_strongest": null, "kinetic_energy_and_motion": "Cs 71%, I 22%"}, {"frequency_cm-1": 44, "symmetry": "E", "area_percent_of_strongest": null, "kinetic_energy_and_motion": "I 95%"}, {"frequency_cm-1": 63, "symmetry": "E", "area_percent_of_strongest": "<1", "kinetic_energy_and_motion": "I 77%, Ge 21%"}, {"frequency_cm-1": 71, "symmetry": "A1", "area_percent_of_strongest": "<1", "kinetic_energy_and_motion": "I 79%, Ge 20%"}, {"frequency_cm-1": 111, "symmetry": "E", "area_percent_of_strongest": 100, "kinetic_energy_and_motion": "Ge 59%, I 41%; stretches Ge–I"}, {"frequency_cm-1": 134, "symmetry": "A1", "area_percent_of_strongest": 31, "kinetic_energy_and_motion": "Ge 62%, I 38%; stretches Ge–I"}], "optical_modes_by_where_symmetry_allows_them": {"Raman and infrared": "3A1 + 4E", "neither Raman nor infrared": "A2"}, "mean_electronic_permittivity": 6.81}, "structure": {"cell": {"a": 8.323, "c": 10.508}, "sites": [["Cs", "3a", 0, 0, 0], ["Ge", "3a", 0, 0, 0.4681], ["I", "9b", 0.1657, 0.8343, 0.3367]], "relaxed_in": "r²SCAN+rVV10", "starting_structure": "a measured one from the Crystallography Open Database"}, "ground_state": {"method": "r²SCAN+rVV10", "program": "dft", "energy_above_hull_meV_per_atom": 0, "magnetic_order": "none"}, "notes_on_the_results": {"notes": ["Its lines under 50 cm⁻¹ aren't counted among the strongest, in the shares or in the efficiencies. They lie close to the laser's own line, and their areas go nearly as the inverse square of an unsure frequency. As calculated, and in percent of the strongest line above 50 cm⁻¹, those areas are under 1 at 32, 2 at 38 and under 1 at 44 cm⁻¹.", "With a least direct gap of only 0.83 eV in r²SCAN+rVV10, the Raman strengths are rough, and in our test a gap of 1.2 eV gave ZnO the wrong strongest line. They grow fast as a gap narrows, so any error in the gap shows in them, and a laser of 2.33 eV that is near the real gap, or above it, gives other strengths, by resonance.", "Polar modes are given at their transverse frequencies, with only the Raman area that is scattered within about 15 cm⁻¹ of those. Their longitudinal and oblique waves scatter at other frequencies, up to 169 cm⁻¹, and are left out of the lines, the total and the shares.", "The remaining notes are on the crystal's structure and ground state.", "At its size, the gap in r²SCAN+rVV10 is typically 20 to 40% too narrow, by our tests, and can be under half the real one."]}, "run_times": {"this_property": ["r²SCAN+rVV10 finite-difference Γ-point phonons with their ground state (5 atoms, 108 k-points): 28 s on 16 vCPUs (AMD EPYC).", "r²SCAN DFPT permittivity and Born charges with their ground state (5 atoms, 108 k-points, 256-point k-mesh for the density and further k-points of its own for the field's response): 2.4 min on 4 vCPUs (AMD EPYC).", "r²SCAN DFPT Raman tensors and χ⁽²⁾ with their ground state (5 atoms, 4×4×4 k-mesh, 7×7×7 k-mesh for the density and further k-points of its own for the field's response): 7.7 min on 16 vCPUs (AMD EPYC).", "Together these used 2.3 vCPU-hours."]}}